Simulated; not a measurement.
{"formula": "Ta2CS2", "space_group": "R-3m", "property": "Bader charges", "method": {"name": "r²SCAN+rVV10, with Bader's analysis of the density", "program": "our DFT code", "known_error": "In our tests on over 100 crystals, our DFT code's and VASP's mean charges of an element differed by 0.01 e in the median, and by about 0.3 e at most, in perchlorates, where our DFT code's match a calculation with all the electrons."}, "notes": ["A Bader charge is not an oxidation state: in a salt it's usually smaller, and in an alloy it also counts how the atoms share the space.", "Our own script averages the atoms' charges, and gives any maximum of the density on a bond between two like atoms of a non-metal or metalloid to those atoms.", "Electrons between the atoms, as in an electride, count as an atom's unless the density has a maximum there.", "The values leave out spin–orbit coupling.", "The remaining notes are on the crystal's structure and ground state.", "A real form can lie above another if it is made at high pressure or temperature. DFT can also misrank two forms, as r²SCAN puts rutile above anatase, and hcp Co above bcc."], "caution": "The crystal's structure or ground state is in some doubt; see the notes after the results.", "structure": {"cell": {"a": 3.277, "c": 25.807}, "sites": [["Ta", "6c", 0, 0, 0.3791], ["C", "3a", 0, 0, 0], ["S", "6c", 0, 0, 0.2255]], "relaxed_in": "r²SCAN+rVV10", "starting_structure": "a calculated one from the Alexandria database"}, "values": {"mean_charges_e": {"Ta": 1.94, "C": -2.04, "S": -0.92}, "mean_basin_volumes_Å3": {"Ta": 11.3, "C": 11.9, "S": 22.8}}, "ground_state": {"method": "r²SCAN+rVV10", "program": "our DFT code", "energy_above_hull_meV_per_atom": 16, "magnetic_order": "none"}, "notes_on_the_results": {"notes": ["The remaining notes are on the crystal's structure and ground state.", "The crystal's relaxation moved far from the starting structure.", "The crystal's relaxation began in space group C2/m with 5 atoms in the primitive cell, and ended within 0.03 Å of the higher symmetry of space group R-3m.", "The crystal lies 16 meV per atom above another structure of this formula, one from our own calculations in space group P3m1."]}, "run_times": {"this_property": ["Our DFT code, r²SCAN+rVV10 single point with Bader charges (5 atoms, 1,125 k-points): 8 s on 16 vCPUs (AMD EPYC)."]}}